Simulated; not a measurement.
{"formula": "BaBiO3", "space_group": "Fm-3m", "property": "pair of antisites", "of": {"defect": "Ba and Bi on each other's sites", "charge": 0}, "method": {"name": "r²SCAN supercell, relaxed in a fixed cell", "program": "dft", "known_error": "It wasn't checked against measurement; in our tests larger cells changed it by up to 0.52 eV, and may change it by more where the two atoms aren't neighbours or leave their sites."}, "notes": ["An element's sites are numbered in the order in which the structure lists them.", "The values leave out spin–orbit coupling."], "caution": "The crystal's structure or ground state is in some doubt; see the notes after the results.", "structure": {"cell": {"a": 8.742}, "sites": [["Ba", "8c", 0.25, 0.25, 0.25], ["Bi", "4a", 0, 0, 0], ["Bi", "4b", 0.5, 0.5, 0.5], ["O", "24e", 0.2418, 0, 0]], "relaxed_in": "r²SCAN", "starting_structure": "a calculated one from the Materials Project"}, "values": {"energy_to_exchange_two_nearby_atoms_eV": null}, "ground_state": {"method": "r²SCAN", "program": "dft", "energy_above_hull_meV_per_atom": 21, "magnetic_order": "none"}, "notes_on_the_results": {"notes": ["Its energy isn't settled. The crystal itself has a lower form, into which the defect lets it relax. With both atoms back on their own sites, the supercell of 60 atoms relaxes to 20 meV per atom under the crystal, or 1.23 eV in all. There O has moved furthest, by 0.44 Å, and to within 0.1 Å the space group is C2/m. In a supercell of 60 atoms that repeats every 10.7 Å, the calculation gave 1.87 eV for the exchange of Ba–Bi2 (3.79 Å). The swap is set against the supercell relaxed without it, which lies 1.23 eV under the undistorted crystal. A lone swap's energy in this crystal may be very different, so nothing here counts as a value. A learned potential (PET-OMat) finds the crystal itself ready to distort, as DFT does, so DFT started from the undistorted crystal. Other minima weren't looked for, and one may be lower.", "The remaining notes are on the crystal's structure and ground state.", "The crystal lies 21 meV per atom above another structure of this formula, a measured one (COD 2100570) in space group C2/m.", "The ground state's bands, in r²SCAN, touch or overlap only slightly, and that functional can close a real gap."]}, "run_times": {"this_property": ["The learned potential PET-OMat, relaxations of a supercell with an antisite pair (60 atoms, 2 defect positions): 54 s on 16 vCPUs (AMD EPYC).", "r²SCAN relaxation in a fixed cell, 3 runs (60 atoms, 3×3×3 k-mesh): from 1.8 min (12 steps) to 3.1 min (14 steps) on 16 vCPUs (AMD EPYC), summing to 6.8 min.", "r²SCAN single point, 3 runs: from 41 s (10 atoms, 960 k-points) to 6.1 min (60 atoms, 160 k-points) on 16 vCPUs (AMD EPYC), summing to 11 min.", "r²SCAN single point (10 atoms, 162 k-points): 14 s on 4 vCPUs (AMD EPYC).", "Together these used 5.0 vCPU-hours.", "Its runs, timed or not, include those on the perfect crystal."]}}